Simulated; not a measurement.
{"material": "amorphous Sb₅₅Te₄₅", "family": "selector and phase-change alloys", "design": {"base": "Sb", "second": "Te", "second_percent": 45, "third": null, "third_percent": 0, "fourth": null, "fourth_percent": 0}, "nominal_atomic_percent": {"Sb": 55.0, "Te": 45.0}, "method": "One cell of this glass, which learned potentials quenched from the melt and DFT then relaxed. One cell's values scatter about the glass's. The melts were cooled under a load, which was chosen to bring six trial glasses near their measured densities. So fast a quench leaves more disorder than a real glass has, and the composition may really crystallise or unmix. VASP then calculated the cells in r²SCAN+rVV10 at one k-point, without spin. A cell counts as relaxed if no force is over 0.15 eV/Å. A learned potential proposes how the ions follow a strain or a field, and directions in which it slides are pinned. That can leave one cell's modulus a fifth too high. The moduli are Voigt's averages, an upper bound. Neighbours are counted within 0.4 Å of the sum of their covalent radii but not across four-membered rings, and their means are over the atoms. The mean bond length averages each kind of bond's median. The formation energy is from the elements' crystals and molecules, whose runs had their own cutoff and k-meshes, with no correction. The electrons' responses are plain r²SCAN's. The spectrum is of independent electrons on a finer mesh, with the empty bands raised by HSE06's shift. Tauc's line is fitted where α is 100,000 to 400,000 per cm. The index is at 1550 nm, from that spectrum alone. The index leaves out the defects' absorption, below the Tauc gap or under 0.25 eV in r²SCAN. A nearly gapless cell's index can be a fifth from the others'.", "check_against_measurements": {"summary": "Against measurements on chalcogenide films and glasses, this method's mean error, and its root-mean-square error in a change, were: density 3% low and 4% (32 cases, and 1 with no value); Young's modulus 14% low and 20% (32 cases); index 7% high and 11% (18 cases); dielectric constant κ 4% high and 24% (8 cases, and 2 with no value); Tauc gap 22% low and 29% (27 cases). Over amorphous materials of all sorts, they were 1% high and 2% for 50 bond lengths, and 1% high and 13% for 53 coordination numbers. Between like materials the Tauc gap did no better than predicting no change. There were too few cases to judge dielectric constant κ. No formation energy or thermal conductivity was compared.", "properties": {"density": {"bar": "met", "least_change_taken_as_resolved": "10%"}, "Young's modulus": {"bar": "missed, with an error in a change of 20%, against a bar of 13% and 44% for predicting no change", "least_change_taken_as_resolved": "22%"}, "refractive index": {"bar": "missed, with an error in a change of 11%, against a bar of 3.5% and 22% for predicting no change", "least_change_taken_as_resolved": "13%"}, "mean bond length": {"bar": "missed, with an error in a change of 2.7% among films, against a bar of 2% and 22% for predicting no change", "least_change_taken_as_resolved": "4%"}, "mean coordination number": {"bar": "missed, with an error in a change of 13% (15% among films), against a bar of 10% and 69% for predicting no change", "least_change_taken_as_resolved": "17%"}}, "failed": {"Tauc gap, between like materials": "an error in a change of 29%, against a bar of 9% and 24% for predicting no change"}}, "atoms_in_the_cell": {"Sb": 54, "Te": 44}, "density_g_per_cm3": 5.985, "youngs_modulus_gpa": 21.952, "mean_coordination": 2.735, "mean_bond_length_angstrom": 2.914, "formation_energy_ev_per_atom": 0.045, "bulk_modulus_gpa": 20.808, "shear_modulus_gpa": 8.289, "failures": [], "structure_from_the_learned_potential": {"cubic_cell_side_angstrom": 14.751, "positions_angstrom": {"Sb": [[4.526, 9.206, 8.278], [0.741, 10.307, 1.6], [8.831, 3.952, 5.537], [13.276, 7.161, 5.281], [6.386, 5.103, 12.569], [6.643, 6.651, 2.917], [10.232, 7.155, 7.815], [12.097, 2.129, 1.87], [2.442, 1.714, 2.678], [1.962, 10.861, 5.784], [13.658, 2.937, 12.216], [6.477, 2.007, 4.198], [4.79, 1.226, 14.461], [6.822, 9.654, 6.519], [9.373, 8.822, 12.615], [10.387, 10.903, 5.878], [3.081, 10.85, 11.6], [7.284, 3.523, 8.023], [13.378, 6.443, 2.405], [4.783, 0.669, 11.566], [2.207, 4.305, 5.194], [9.695, 9.568, 1.98], [10.703, 5.268, 14.279], [13.109, 7.08, 11.451], [8.541, 11.143, 14.581], [1.115, 11.333, 8.518], [13.352, 4.634, 9.88], [0.471, 14.583, 3.633], [8.661, 0.922, 11.07], [5.007, 4.06, 0.175], [6.841, 12.993, 1.398], [5.31, 9.362, 12.778], [4.583, 6.425, 9.073], [2.042, 3.141, 11.745], [1.593, 13.23, 14.44], [6.723, 14.162, 9.521], [12.715, 11.563, 0.349], [4.911, 10.837, 1.033], [9.447, 0.854, 1.83], [12.807, 10.75, 7.566], [13.827, 10.558, 12.456], [3.385, 8.337, 5.714], [7.431, 6.492, 5.702], [7.232, 9.354, 10.677], [1.898, 1.356, 14.618], [13.297, 1.831, 4.566], [7.969, 12.405, 4.049], [10.339, 13.146, 10.954], [8.855, 0.39, 4.609], [2.232, 0.579, 10.233], [2.938, 2.065, 7.794], [11.154, 1.031, 7.837], [3.362, 7.218, 0.842], [0.037, 14.422, 7.921]], "Te": [[1.382, 8.886, 9.831], [13.66, 14.32, 1.022], [9.039, 10.001, 8.348], [7.32, 6.46, 9.659], [10.367, 6.439, 11.247], [2.82, 12.063, 2.593], [4.164, 5.131, 3.114], [7.802, 7.345, 14.481], [11.649, 10.569, 10.552], [1.696, 9.153, 13.967], [5.817, 9.289, 3.417], [11.149, 11.806, 2.992], [11.833, 8.513, 0.443], [9.781, 3.002, 9.575], [4.73, 14.748, 3.15], [1.385, 5.187, 9.942], [10.935, 2.518, 13.294], [4.291, 12.832, 13.373], [0.08, 3.974, 3.234], [10.525, 13.119, 14.053], [12.768, 13.687, 6.038], [5.841, 12.271, 5.992], [13.602, 5.337, 13.895], [5.112, 5.006, 6.516], [10.923, 4.89, 2.466], [11.388, 4.633, 6.579], [9.416, 13.539, 8.084], [0.23, 13.066, 11.852], [7.806, 2.203, 13.396], [14.11, 10.008, 4.933], [1.282, 6.56, 6.637], [12.665, 0.296, 10.148], [2.413, 14.533, 6.145], [14.75, 2.501, 7.613], [1.55, 7.898, 2.908], [5.958, 1.123, 7.168], [4.898, 3.421, 10.631], [7.542, 12.24, 11.663], [4.123, 6.94, 12.136], [2.241, 4.826, 14.534], [10.393, 8.129, 5.036], [3.723, 12.417, 9.182], [12.93, 7.91, 8.398], [7.771, 3.192, 1.806]]}}, "structure_relaxed_by_dft": {"cubic_cell_side_angstrom": 15.011, "positions_angstrom": {"Sb": [[4.686, 9.338, 8.259], [0.925, 10.586, 1.514], [8.976, 3.942, 5.606], [13.42, 7.27, 5.352], [6.408, 5.353, 12.839], [6.577, 6.653, 2.962], [10.413, 7.19, 7.949], [12.143, 2.319, 1.991], [2.393, 1.624, 2.775], [1.84, 10.945, 5.906], [14.049, 2.997, 12.452], [6.371, 1.938, 4.303], [4.968, 1.413, 14.68], [6.93, 9.825, 6.412], [9.485, 8.711, 12.878], [10.585, 11.015, 6.118], [3.164, 11.174, 11.733], [7.47, 3.568, 8.144], [13.386, 6.685, 2.382], [5.009, 0.867, 11.745], [2.226, 4.394, 5.381], [10.027, 10.199, 2.302], [10.616, 4.803, 14.263], [13.264, 6.998, 11.747], [8.834, 11.287, 14.904], [1.135, 11.506, 8.672], [13.589, 4.602, 10.087], [0.201, 14.798, 3.42], [8.883, 1.037, 11.442], [4.914, 4.246, 0.131], [7.115, 13.179, 1.43], [5.355, 9.542, 12.813], [4.658, 6.573, 9.172], [2.318, 3.209, 11.913], [1.733, 13.522, 14.709], [6.977, 14.462, 9.866], [13.029, 12.038, 0.478], [5.14, 11.093, 0.92], [9.483, 0.974, 1.916], [13.025, 10.925, 7.757], [14.067, 10.976, 12.806], [3.358, 8.464, 5.808], [7.502, 6.45, 5.712], [7.455, 9.388, 10.867], [2.089, 1.392, 14.897], [13.558, 1.973, 4.545], [8.106, 12.606, 4.155], [10.543, 13.335, 11.223], [8.812, 0.377, 4.667], [2.415, 0.599, 10.49], [3.058, 2.036, 7.947], [11.476, 0.806, 7.983], [3.233, 7.385, 1.002], [0.21, 14.737, 8.044]], "Te": [[1.579, 9.153, 10.075], [13.984, 14.802, 0.757], [9.113, 10.095, 8.38], [7.379, 6.562, 9.857], [10.513, 6.382, 11.439], [3.145, 12.056, 2.668], [4.058, 5.189, 3.185], [7.865, 7.292, 14.699], [11.946, 10.815, 10.88], [1.801, 9.283, 14.193], [5.636, 9.24, 3.41], [11.268, 12.637, 3.059], [12.079, 8.871, 0.849], [9.997, 2.815, 9.584], [4.774, 14.981, 3.004], [1.334, 5.177, 10.134], [11.469, 2.266, 13.325], [4.456, 13.098, 13.692], [0.081, 4.1, 3.387], [10.746, 13.298, 14.291], [13.218, 13.753, 6.298], [5.895, 12.445, 6.054], [13.677, 5.298, 14.119], [5.248, 5.05, 6.64], [10.979, 4.94, 2.371], [11.495, 4.724, 6.649], [9.62, 13.685, 8.309], [0.338, 13.477, 12.195], [8.136, 2.767, 13.69], [14.218, 10.137, 5.094], [1.353, 6.65, 6.84], [12.979, 0.186, 10.296], [2.512, 14.866, 6.174], [0.085, 2.528, 7.675], [1.278, 8.116, 2.923], [6.168, 1.132, 7.427], [4.936, 3.565, 10.7], [7.774, 12.373, 11.891], [4.081, 7.154, 12.189], [2.202, 5.06, 14.747], [10.666, 8.269, 5.167], [3.745, 12.615, 9.227], [13.041, 8.027, 8.539], [7.735, 3.217, 2.039]]}}, "run_times": ["melt and quench on a learned NEP in LAMMPS, and an anneal on PET-MAD-S 1.6, 6 runs (98 to 102 atoms): 1,065 to 1,682 s each on 4 vCPUs (AMD EPYC, Intel Xeon).", "r²SCAN+rVV10 relaxation in VASP, 6 runs (98 to 102 atoms): 695 to 2,007 s each on 16 vCPUs (AMD EPYC, Intel Xeon).", "a step, with no result, 4 runs: 113 to 16,824 s each on 16 vCPUs (AMD EPYC, Intel Xeon).", "r²SCAN+rVV10 elastic constants in VASP, 6 runs (98 to 102 atoms): 884 to 3,584 s each on 16 vCPUs (AMD EPYC, Intel Xeon).", "HSE06 levels in VASP, 4 runs (98 to 102 atoms): 160 to 398 s each on 16 vCPUs (AMD EPYC, Intel Xeon).", "r²SCAN optical spectrum in VASP, 4 runs (98 to 102 atoms): 417 to 1,102 s each on 16 vCPUs (AMD EPYC, Intel Xeon)."]}